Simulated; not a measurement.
{"step": "Mo(CH2CHCHCH2)3* → Mo(CH2CHCHCH2)2(CH2CHCHCH)* + H*", "face": "Mo(110)", "about": "Part of a network of reactions for the thermal atomic layer deposition of Mo on itself. The slab was cut from the crystal at rev-vdW-DF2's lattice (a = 3.149 Å), and is 6.7 Å thick, with its lowest 50% of atoms held. In rev-vdW-DF2's tests of this slab with Cl, CO and an adatom, a finer k-mesh than the energies' moved an energy of adsorption by up to 0.03 eV (1.5%), a wider cell (where the site was the same) by 0.02 eV (0.8%), and more held layers by 0.02 eV (0.9%), where the percentages are of those energies' mean size. ", "method": "Plane-wave PAW DFT in our DFT code. rev-vdW-DF2 made the structures and vibrations, from starts that learned potentials proposed, and r²SCAN+rVV10, optB88-vdW and RPBE are single points on those structures. optB88-vdW is close kin to rev-vdW-DF2, so their agreement shows little, and RPBE has no dispersion, so it binds large fragments too weakly. A star marks what is adsorbed. Each fragment is alone in its cell on a clean face, where a film that grows is crowded and rough. Energies are electronic, with no zero-point energy unless they say so. The slab is Mo100, with its lowest 50 atoms held, in a cell of 1.75 nm² by 25 Å, with a dipole correction. Its k-mesh is 2×2 shifted for structures and 3×3 for energies, which are extrapolated from a Gaussian smearing of 0.2 eV. Each energy had a search for lower electronic states. rev-vdW-DF2's also tested for a magnet, and the other methods have spin only where it found one. Wavenumbers are with the slab held still, so by the reduced mass the stretch of a bond to one of its atoms is too low, by up to about half where that atom is much the lighter. Reactants and products are each at their lowest found, and apart, from runs that aren't among those timed here. For a metal complex that any cycle doses, a whole silane, H2, O2, O3 and N2O, that is only among the forms in which it lands from the gas. Free molecules and solids were relaxed in rev-vdW-DF2 too, in cells and meshes of their own, and each method has one cutoff for them and the slab. Atoms count as bonded within 1.22 times the sum of their covalent radii plus 0.1 Å, and hollows of different stacking aren't told apart.", "search": "The learned potential PET-MAD began 18 scans and 40 guesses with the bonds half made, and refined the lowest, which it also tried at 24 other places. Another learned potential climbed from 32 copies of the lowest tops. A second search began from a low pose of Mo(CH2CHCHCH2)3* that DFT had relaxed. DFT tried 4 of the lowest paths, and a lower one may exist. Moves between sites and conformers are taken to be faster than the step. One calculator jumped between all these structures, which is the likely cause of any warning on its trajectory's energy.", "known_errors": ["Against 15 barriers of small molecules on Ru, Rh, Ir and NiAl, derived from measurements (three are those of functionals that match molecular beams, one of them RPBE), the mean absolute error was 0.41 eV (46% of the mean size) in rev-vdW-DF2, 0.50 (55%) in r²SCAN+rVV10, 0.35 (39%) in optB88-vdW and 0.16 (18%) in RPBE. On average rev-vdW-DF2 put the 7 from the gas 0.56 eV (77%) too low, the 5 splittings on the surface 0.29 eV (31%) too low and the 3 recombinations 0.28 eV (22%) too high. In rev-vdW-DF2, 29 differences between them of over 0.2 eV (0.87 on average) were 58% off, and 86% had the right sign. So rev-vdW-DF2 missed our pass mark (0.2 eV and 25%, with differences under 50% off and 85% right in sign). RPBE met it. Trends between faces are barely tested. No measured case had a halogen, a precursor or a large ligand, or was on Mo or a silicide.", "In all 26 whole reactions that were checked against tabulated enthalpies (of metal halides, carbonyls and RuO₄), all four methods put the way from the gaseous precursor to the film too far uphill, by a mean 1.6 to 1.9 eV a molecule (47% to 57% of the mean size). Their spread doesn't show this error, and how it's shared among the steps is unknown.", "A random 162 steps were searched again on PET-MAD alone, about three times as hard and from another seed. In rev-vdW-DF2 its top was over 0.1 eV lower (about 14% of a typical barrier) in 24, and that much higher in 11. Only 10 of the lower ones were converged saddles that lead to the products, and those were at most 0.5 eV lower.", "As a test of the program alone, VASP made r²SCAN+rVV10 single points on the same structures for 1099 steps of smaller fragments without spin. Its barriers differed from our DFT code's by a mean 0.004 eV (0.6% of their mean size), and by at most 0.03."], "outcome": "The top is a saddle that was converged on DFT's forces, with a negative curvature along its mode. DFT relaxations from its two sides gave the structures before and after it. Those could stop at 0.05 eV/Å, so either may be a shelf and no true minimum.", "reaction_energy_eV": {"rev-vdW-DF2": -0.8, "r²SCAN+rVV10": -0.81, "optB88-vdW": -0.8, "RPBE": -0.69, "range": "0.12 eV, 15% of their mean size (0.01 eV without RPBE)", "signs": "agree"}, "in_rev-vdW-DF2": {"apart": {"Mo(CH2CHCHCH2)3*": "Mo to 4 Mo; C to 3 Mo (×5); H to 1 Mo (×6); C to 1 Mo (×5); C to 2 Mo", "Mo(CH2CHCHCH2)2(CH2CHCHCH)*": "Mo to 4 Mo; C to 1 Mo (×6); C to 3 Mo (×3); H to 1 Mo (×3); C to 2 Mo (×3)", "H*": "H to 3 Mo"}, "along_the_path": {"before": {"eV_against_the_top_on_the_structures_mesh": -0.2, "parting_C19–H21_Å": 1.16, "bonded": "Mo to 4 Mo; C to 3 Mo (×5); H to 1 Mo (×7); C to 1 Mo (×6)"}, "top": {"eV_against_the_top_on_the_structures_mesh": 0.0, "parting_C19–H21_Å": 1.56, "bonded": "Mo to 4 Mo; C to 3 Mo (×5); H to 1 Mo (×6); C to 1 Mo (×6); H to 2 Mo"}, "after": {"eV_against_the_top_on_the_structures_mesh": -0.23, "parting_C19–H21_Å": 2.21, "bonded": "Mo to 4 Mo; C to 3 Mo (×5); H to 1 Mo (×6); C to 1 Mo (×6); H to 3 Mo"}}, "at_the_top": {"bonds_to_the_slab_Å": {"Mo1–Mo(s)": [2.5, 2.51, 2.81, 2.9], "C2–Mo(s)": [2.33, 2.34, 2.65], "H3–Mo(s)": [2.08], "C5–Mo(s)": [2.17], "C7–Mo(s)": [2.36, 2.45, 2.64], "H8–Mo(s)": [2.1], "C9–Mo(s)": [2.39], "C12–Mo(s)": [2.27, 2.35, 2.37], "H13–Mo(s)": [2.09], "H14–Mo(s)": [2.04], "C15–Mo(s)": [2.42], "C19–Mo(s)": [2.21], "H21–Mo(s)": [1.86, 2.12], "C22–Mo(s)": [2.35], "C25–Mo(s)": [2.37, 2.46, 2.59], "H26–Mo(s)": [2.15], "C27–Mo(s)": [2.17], "C29–Mo(s)": [2.29, 2.42, 2.62], "H30–Mo(s)": [2.1]}, "own_bonds_Å": {"C2–H3": 1.15, "C2–C5": 1.47, "C5–C7": 1.46, "C7–H8": 1.15, "Mo1–C9": 2.33, "C7–C9": 1.5, "C12–H13": 1.15, "C12–H14": 1.15, "Mo1–C15": 2.31, "C12–C15": 1.5, "Mo1–C17": 2.22, "C15–C17": 1.48, "Mo1–C19": 2.27, "C17–C19": 1.42, "Mo1–C22": 2.34, "C22–C25": 1.5, "C25–H26": 1.15, "C25–C27": 1.46, "C27–C29": 1.46, "C29–H30": 1.14}, "bader_charge_e": -3.15, "bader_charges_e": {"Mo1": 0.77, "C2": -0.4, "C5": -0.18, "C7": -0.3, "C9": -0.35, "C12": -0.47, "C15": -0.24, "C17": -0.18, "C19": -0.41, "C22": -0.36, "C25": -0.29, "C27": -0.17, "C29": -0.4}, "work_function_eV": {"clean": 4.84, "with_it": 3.83}, "d_band_centre_of_the_bonded_atoms_when_clean_eV": -0.2, "largest_move_of_a_slab_atom_Å": 0.23, "structure_Å": "Mo1 0.00 0.00 1.93; C2 -2.73 -5.46 1.80; H3 -1.83 -6.12 2.05; H4 -3.64 -5.92 2.26; C5 -2.55 -4.06 2.21; H6 -3.26 -3.60 2.90; C7 -1.31 -3.34 1.89; H8 -0.36 -3.97 2.07; C9 -1.20 -1.94 2.42; H10 -2.16 -1.63 2.86; H11 -0.42 -1.93 3.22; C12 2.69 2.18 1.68; H13 2.85 3.26 2.02; H14 3.69 1.67 1.97; C15 1.60 1.57 2.52; H16 1.11 2.31 3.17; C17 1.82 0.26 3.17; H18 1.77 0.21 4.26; C19 2.02 -0.91 2.40; H20 2.18 -1.83 2.99; H21 3.26 -0.79 1.45; C22 -1.80 1.39 2.47; H23 -1.15 2.12 2.99; H24 -2.11 0.59 3.16; C25 -3.01 2.09 1.94; H26 -2.98 3.22 2.08; C27 -4.31 1.51 2.26; H28 -4.37 0.68 2.97; C29 -5.52 2.22 1.85; H30 -5.49 3.34 2.07; H31 -6.46 1.83 2.29; Mo(s) -1.73 1.27 0.12; Mo(s) -0.91 -1.45 0.10; Mo(s) 1.09 1.38 0.16; Mo(s) 1.96 -1.30 0.23; Mo(s) -1.67 -6.50 0.01; Mo(s) -2.68 -3.90 0.05; Mo(s) -4.45 -6.42 0.02; Mo(s) 0.13 -3.98 0.02; Mo(s) 3.86 1.26 -0.02; Mo(s) 2.80 3.87 0.03; Mo(s) 4.69 -1.35 0.00; Mo(s) -4.42 1.23 0.11; Mo(s) -2.65 3.81 0.04; Mo(s) -5.43 3.82 0.02; Mo(s) -7.14 1.27 0.03"}}, "notes": ["Whatever has over nine atoms other than H is in a wider cell than the rest. Each energy is taken against its own cell's clean slab."], "run_times": ["a search for a fragment's poses with the learned potential PET-MAD (131 atoms): 1,728 s on 16 vCPUs (Intel Xeon).", "a search for a step's saddles with the learned potential PET-MAD, 2 runs (131 atoms): 1,153 to 2,030 s each on 16 vCPUs (AMD EPYC).", "rev-vdW-DF2 search for a saddle and its ends in our DFT code, with the learned potential PET-MAD choosing the steps, 3 runs (131 atoms): 982 to 11,303 s each on 16 vCPUs (AMD EPYC, Intel Xeon).", "rev-vdW-DF2 relaxation of a slab in our DFT code (100 atoms): 112 s on 16 vCPUs (AMD EPYC).", "rev-vdW-DF2 single point on a slab in our DFT code, with a search for lower electronic states, 3 runs (100 to 131 atoms): 64 to 1,859 s each on 16 vCPUs (AMD EPYC, Intel Xeon).", "r²SCAN+rVV10 single point on a slab in our DFT code, with a search for lower electronic states, 2 runs (100 to 131 atoms): 253 to 399 s each on 16 vCPUs (AMD EPYC).", "optB88-vdW single point on a slab in our DFT code, with a search for lower electronic states, 2 runs (100 to 131 atoms): 78 to 127 s each on 16 vCPUs (AMD EPYC).", "RPBE single point on a slab in our DFT code, with a search for lower electronic states, 2 runs (100 to 131 atoms): 63 to 122 s each on 16 vCPUs (AMD EPYC).", "searches for saddles and their ends with a learned potential, and not DFT (131 atoms): 40 s on one shared H100.", "rev-vdW-DF2 force constants of an adsorbate by finite differences in our DFT code, 6 runs (131 atoms): 944 to 3,735 s each on 16 vCPUs (AMD EPYC, Intel Xeon)."]}